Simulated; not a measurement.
{"fragment": "NH2", "formula": "H2N", "covered_by": "dmpd*, 2 in the cell, or 1.3 a nm²", "abbreviations": {"dmpd": "2,4-dimethylpentadienyl, C7H11"}, "face": "Ru(0001)", "about": "Part of a network of reactions for the thermal atomic layer deposition of Ru on itself. The slab was cut from the crystal at rev-vdW-DF2's lattice (a = 2.711, c = 4.276 Å), and is 6.4 Å thick, with its lowest 50% of atoms held. In rev-vdW-DF2's tests of this slab with Cl, CO and an adatom, a finer k-mesh than the energies' moved an energy of adsorption by up to 0.01 eV (0.5%), a wider cell (where the site was the same) by 0.01 eV (0.6%), and more held layers by 0.07 eV (3.3%), where the percentages are of those energies' mean size.", "method": "Plane-wave PAW DFT in our DFT code. rev-vdW-DF2 made the structures and vibrations, from starts that learned potentials proposed, and r²SCAN+rVV10, optB88-vdW and RPBE are single points on those structures. optB88-vdW is close kin to rev-vdW-DF2, so their agreement shows little. RPBE has no dispersion, so it binds large fragments too weakly, to the slab and to each other. A star marks what is adsorbed. Energies are electronic, with no zero-point energy unless they say so. PET-MAD ran with D3 dispersion. The slab is Ru100, with its lowest 50 atoms held, in a cell of 1.59 nm² by 25 Å, with a dipole correction. Its k-mesh is 2×2 shifted for structures and 3×3 shifted for energies, which are extrapolated from a Gaussian smearing of 0.2 eV. Each energy had a search for lower electronic states. rev-vdW-DF2's also tested for a magnet, and the other methods have spin only where it found one. In a bond or a structure the slab's atoms are marked (s) and the layer's (l), and z is from the slab's highest atom under the layer alone. Atoms count as bonded within 1.22 times the sum of their covalent radii plus 0.1 Å, and hollows of different stacking aren't told apart. Wavenumbers are with the slab held still, so by the reduced mass the stretch of a bond to one of its atoms is too low, by up to about half where that atom is much the lighter. The layer is held still too, so the stretch of a heavy atom's bond to one of its light atoms can be several times too low. The layer's copies are spectators, and whatever the equation names is added to them. Every structure has that same count, which stay whole on the slab but are arranged anew, and its energy is taken against the layer alone, as its own search arranged it, which needn't be the lowest way. What is added can squeeze the spectators into the rest of a small cell, which can cost more than on a wide face at this coverage. Only a metal atom that is added, bare or in a complex, may bond to spectators, and not if one of its ligands is their like. Any other bond to one counts as another species, and so as another step. Whether such a layer would form, or last at a process's temperature, isn't tested here.", "the_layer_alone_in_rev-vdW-DF2": {"copies_by_their_bonds": {"C to 1 Ru (×3); C to 3 Ru (×2); H to 1 Ru": 2}}, "known_errors": ["Against 9 binding energies of H, O and small molecules on Ru, Rh and Ir, derived from measurements, the mean absolute error was 0.33 eV (29% of the mean size) in rev-vdW-DF2, 0.49 (43%) in r²SCAN+rVV10, 0.33 (29%) in optB88-vdW and 0.29 (25%) in RPBE. In rev-vdW-DF2, all of them were too strong. RPBE's error is mostly that of NH₃ and two alkanes, which it binds too weakly or not at all. In rev-vdW-DF2, 7 differences between them of over 0.2 eV (0.61 on average) were 25% off, and 100% had the right sign. So rev-vdW-DF2 missed our pass mark (0.2 eV and 25%, with differences under 50% off and 85% right in sign). Trends between faces are barely tested. No measured case had a halogen, a precursor or a large ligand, or was on Mo or a compound.", "That check is of clean faces. Among spectators only two values were checked, water's binding among O on Ru and CO's barrier to burning among O on Rh (with 0.44 of a layer, against the measured 0.5), and the mean absolute error was 0.18 eV (20% of the mean size) in rev-vdW-DF2, 0.33 (37%) in r²SCAN+rVV10, 0.18 (21%) in optB88-vdW and 0.27 (30%) in RPBE. These are too few for a pass.", "A lower arrangement may exist. A fragment that is no step's reactant has seldom had such a start.", "Of 161 random states and tops on covered faces, a search twice as long from another seed found one lower by over 0.1 eV for 29 (18%), by 1.12 eV at most, and only a higher one for 25. It found one for 1 of the 2 that had none.", "In 14 random cases with no spin in the narrower cells, VASP's r²SCAN+rVV10 gave the saddles' heights over their two ends within 0.008 eV of this program's on average (1.0% of their mean size), and 0.04 eV at worst."], "search": "The learned potential PET-MAD relaxed 73 starts, and then 32 changes to the lowest. Some were set aside, as a spectator broke up (8 starts); it bonded to a spectator (1 start). Another learned potential relaxed the lowest again. DFT relaxed 4 of the proposed structures.", "reaction": "NH3(g) → NH2* + 0.5 H2(g)", "its_energy_eV": {"covered": {"rev-vdW-DF2": -0.62, "r²SCAN+rVV10": -0.7, "optB88-vdW": -0.6, "RPBE": -0.06, "range": "0.64 eV, 129% of their mean size (0.10 eV without RPBE)", "signs": "agree"}, "clean": {"rev-vdW-DF2": -0.75, "r²SCAN+rVV10": -0.81, "optB88-vdW": -0.73, "RPBE": -0.18}}, "rise_from_the_clean_face_eV": {"rev-vdW-DF2": 0.12, "r²SCAN+rVV10": 0.12, "optB88-vdW": 0.13, "RPBE": 0.12, "range": "0.01 eV, 8% of their mean size (0.01 eV without RPBE)", "signs": "agree"}, "in_rev-vdW-DF2": {"bonded": "N to 2 Ru", "bonded_on_the_clean_face": "N to 2 Ru", "bonds_to_the_slab_Å": {"N1–Ru(s)": [2.11, 2.12]}, "own_bonds_Å": {"N1–H2": 1.02, "N1–H3": 1.02}, "bader_charge_e": -0.36, "bader_charges_e": {"N1": -1.06, "H2": 0.35, "H3": 0.34}, "work_function_eV": {"the_layer_alone": 3.85, "with_it": 3.67}, "wavenumbers_cm-1": "162 295 470 628 634 683 1486 3314 3405", "to_the_nearest_spectators_Å": ["H3–H(l) 3.26", "H2–H(l) 3.92"], "structure_Å": "N1 0.00 0.00 1.59; H2 0.02 0.83 2.19; H3 0.01 -0.84 2.18; Ru(s) -1.30 0.06 -0.09; Ru(s) 1.32 0.02 -0.06; H(l) -3.08 -1.87 1.98; H(l) -3.37 2.78 2.09"}, "notes": ["Some of the clean face's values are from a cell of another width."], "run_times": ["a search for a fragment's layers with the learned potential PET-MAD (244 atoms): 5,777 s on 16 vCPUs (AMD EPYC).", "anneals by molecular dynamics, and relaxations with a learned potential, and not DFT (136 atoms): 109 s on one shared H100.", "relaxations with a learned potential, and not DFT, 2 runs (136 to 139 atoms): 1 s each on one shared H100.", "rev-vdW-DF2 relaxation of a slab in our DFT code, 8 runs (136 to 139 atoms): 188 to 518 s each on 16 vCPUs (AMD EPYC, Intel Xeon).", "rev-vdW-DF2 single point on a slab in our DFT code, with a search for lower electronic states, 4 runs (136 to 139 atoms): 92 to 1,262 s each on 16 vCPUs (AMD EPYC, Intel Xeon).", "a search for a fragment's poses with the learned potential PET-MAD (103 atoms): 117 s on 16 vCPUs (Intel Xeon).", "a search for a fragment's poses among spectators with the learned potential PET-MAD (139 atoms): 673 s on 16 vCPUs (Intel Xeon).", "r²SCAN+rVV10 single point on a slab in our DFT code, with a search for lower electronic states, 2 runs (136 to 139 atoms): 420 to 489 s each on 16 vCPUs (AMD EPYC).", "optB88-vdW single point on a slab in our DFT code, with a search for lower electronic states, 2 runs (136 to 139 atoms): 145 to 167 s each on 16 vCPUs (AMD EPYC, Intel Xeon).", "RPBE single point on a slab in our DFT code, with a search for lower electronic states, 2 runs (136 to 139 atoms): 117 to 121 s each on 16 vCPUs (AMD EPYC, Intel Xeon).", "rev-vdW-DF2 force constants of an adsorbate by finite differences in our DFT code (139 atoms): 1,908 s on 16 vCPUs (Intel Xeon)."]}